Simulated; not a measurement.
{"formula": "VMnPd4", "space_group": "Pmmm", "property": "orbital make-up of the electronic states", "method": {"name": "r²SCAN, with Löwdin's projections of the states", "program": "our DFT code", "known_error": "In our tests on 61 crystals, our DFT code and VASP agreed within 0.05 eV on a centre and 1 point on a share nine times in ten, but another choice of orbitals often changes a share by 10 to 60% of itself, and typically moves a centre by 0.1 eV, or by 0.3 for an early metal's d and 0.7 for a metal's p."}, "notes": ["Our DFT code projects the states on free atoms' orbitals, made orthogonal by Löwdin's method, and our own script averages over energy, so counts and shares are approximate.", "A shell's centre is the mean energy of the middle 80% of its filled states, over all its element's atoms, and its marks are the means around their 10% and 90% points. Its count includes its share of the bonds, so a formally empty shell has one too.", "Energies are from the Fermi level, and states are counted down to −12 eV, or −17 for V 3d. A shell may have gaps between its marks, so its centre is a mean and needn't be a level. Weight in a distant band can pull a mark far out, and the centre too.", "Densities of states are of both spins, and are converged to about 5%, except beside narrow peaks and in dips. Those at the Fermi level are averaged over about 0.1 eV, so beside a steep edge they take in its tail.", "The rest of the states lies in shells that aren't named, such as most elements' outer s, or in no orbital, as between the atoms. Most metals' empty p shells aren't projected on, so their neighbours' counts and shares take in part of that weight.", "The remaining notes are on the crystal's structure and ground state.", "r²SCAN can give a metal moments that are too large, or that the real one lacks, and can choose the wrong order."], "caution": "The crystal's structure or ground state is in some doubt; see the notes after the results.", "values": {"filled_shells": {"V 3d": {"electrons_per_atom": 3.7, "centre_eV": -1.79, "lower_mark_eV": -4.6, "upper_mark_eV": -0.3}, "Mn 3d": {"electrons_per_atom": 5.4, "centre_eV": -3.26, "lower_mark_eV": -4.9, "upper_mark_eV": -1.4}, "Pd 4d": {"electrons_per_atom": 9.3, "centre_eV": -3.1, "lower_mark_eV": -5.0, "upper_mark_eV": -1.1}}, "states_at_the_fermi_level_per_eV_per_atom": 0.6, "mean_states_per_eV_per_atom_in_ranges_from_the_fermi_level": {"−1.5 to 0 eV": 1.09, "−0.3 to 0 eV": 0.52, "0 to 0.3 eV": 0.67, "0 to 1.5 eV": 0.62}, "shares_at_the_fermi_level_percent": {"V 3d": 40, "Pd 4d": 32, "Mn 3d": 7, "the rest": 21}, "states_at_the_fermi_level_per_eV_per_atom_of_its_element": {"V 3d": 1.46, "Mn 3d": 0.26, "Pd 4d": 0.29}}, "structure": {"cell": {"a": 2.78, "b": 3.794, "c": 8.331}, "sites": [["V", "1a", 0, 0, 0], ["Mn", "1h", 0.5, 0.5, 0.5], ["Pd", "2q", 0, 0, 0.335], ["Pd", "2t", 0.5, 0.5, 0.161]], "relaxed_in": "r²SCAN", "starting_structure": "a calculated one from the Alexandria database"}, "ground_state": {"method": "r²SCAN", "program": "our DFT code", "energy_above_hull_meV_per_atom": 33, "magnetic_order": "antiferromagnetic"}, "notes_on_the_results": {"notes": ["Within 1.5 eV of the Fermi level the density of states, per eV and atom and averaged over about 0.1 eV, is highest (1.74) at −1.10 eV. Within 1.5 eV of the Fermi level it is lowest (0.43) at +0.55 eV.", "The remaining notes are on the crystal's structure and ground state.", "In its magnetic order, a distortion shifts atoms by up to 0.03 Å, which is averaged out in the structure that is given."]}, "run_times": {"this_property": ["Our DFT code, r²SCAN single point with density of states (24 atoms, 175 k-points, 864-point k-mesh for the density of states, spin-polarised): 4.4 min on 16 vCPUs (AMD EPYC)."]}}